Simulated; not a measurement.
{"formula": "Ge", "space_group": "Fd-3m", "property": "point defect", "of": {"defect": "Ga on Ge's site"}, "method": {"name": "r²SCAN supercell at one k-point, searched from several starting structures in PBEsol, corrected for its size, and set against HSE06's band edges, with the energies of the states that are stable or nearly so from a larger supercell of 128 atoms", "program": "VASP 6.6.1, with our DFT code for the band edges and the permittivity, and pydefect 0.10.1 for the correction", "known_error": "Twenty-four acceptors' levels were 0.26 eV from measured ones on average, and mostly too deep; formation energies were 0.5 eV off for Schottky and Frenkel pairs, nearly all in halides, and a like calculation of neutral oxygen vacancies was 0.8 eV off; those tests had no larger supercell, with which 21 acceptors' error fell from 0.22 to 0.16 eV. This method failed a later check on impurities in Ge, which was that check's only host with a gap under 1 eV. It missed 7 of 21 measured levels, and we allowed at most a fifth. With each missed one put at a band edge, it was off by 24% of the gap on average, and a guess of mid-gap by 23%. That leaves out 9 more, which it hadn't settled or hadn't been run for."}, "notes": ["Only the nearest neighbours are listed, so longer bonds may be left out."], "caution": "The crystal's structure or ground state is in some doubt; see the notes after the results.", "structure": {"origin_choice": 2, "cell": {"a": 5.673}, "sites": [["Ge", "8a", 0.125, 0.125, 0.125]], "relaxed_in": "r²SCAN", "starting_structure": "a measured one from the Crystallography Open Database"}, "values": {"host_band_gap_eV": 0.77, "stable_charges": [0, -1], "transition_levels": [{"charges": "0/-1", "above_valence_band_eV": 0.01, "below_conduction_band_eV": 0.75, "kind": "shallow acceptor"}], "formation_energy_with_fermi_level_at_valence_band_top_eV": {"0": 0.17, "-1": 0.18}, "formation_energy_with_fermi_level_in_mid_gap_eV": -0.2, "growth_for_these_energies": {"favours_the_defect": "most", "chemical_potentials_from_elements_at_0_K_eV": {"Ga": 0.0, "Ge": 0.0}, "in_equilibrium_with": ["elemental Ga"]}}, "measured": ["Measured on Ge (diamond, Fd-3m): defect level above the valence band 0.011 eV (for Ga, acceptor).", "Measured on Ge (diamond, Fd-3m): defect level above the valence band 0.0108 eV (for Ga, acceptor, substitutional).", "Measured on Ge (Fd-3m): defect level above the valence band 11.32 meV (for Ga, acceptor).", "Measured on Ge (Fd-3m): defect level above the valence band 11 meV (for Ga, acceptor, approximate)."], "ground_state": {"method": "r²SCAN", "program": "our DFT code", "energy_above_hull_meV_per_atom": 0, "magnetic_order": "none"}, "notes_on_the_results": {"notes": ["Charges from +1 to −1 were calculated, in a supercell of 54 atoms whose images lie 12.0 Å apart. There, at one mean-value k-point, away from Γ, VASP relaxed six defect structures with PBEsol, and then, with r²SCAN, the best at each charge that the defect held. A relaxation stops, often at its first step in the second functional, once it is predicted to gain under 4 meV more in the first or 8 meV in the second, and that gain is counted. One that runs out of steps may have up to 50 meV left. The size correction (after Kumagai and Oba) uses a static permittivity of 17.5. Across a direct gap of only 0.37 eV that permittivity may be too large, and so the correction too small.", "Aligned by the mean electrostatic potential, HSE06's valence-band top lies 0.12 eV below r²SCAN's, and its conduction-band bottom 0.24 eV above r²SCAN's, whose gap is 0.41 eV with the supercell's settings. Unless it is said below, a deep level stays put while those edges move, so its depth changes by that edge's shift.", "With r²SCAN, VASP also relaxed the states that are stable or nearly so in a larger supercell, of 128 atoms whose images lie 16.0 Å apart, and corrected them likewise. That changed their energies by −0.01 eV at −1. The results include those changes, while the structures and any other state's energy are the first cell's. Counting from the valence-band top, the first cell alone gave (0/−1) shallow, about 0.012 eV from the valence-band top by a hydrogen-like model.", "The level (0/−1) is shallow: no deeper state of its hole was found by a search that began in PBEsol, and a hydrogen-like model with a calculated band mass of 0.27 free-electron masses binds it by roughly 0.012 eV.", "At a charge of −1, it has 4 Ge at 2.42 Å, where Ge had 4 Ge at 2.46 Å.", "These energies put the crystal 1 meV per atom above its competing phases of other formulas, which is within the functional's error, so it is taken as level with them, which narrows the chemical potentials' range or fixes them.", "With the Fermi level less than 0.59 eV below the conduction-band bottom its energy is below zero, so it would form until it had pushed the Fermi level back.", "The remaining notes are on the crystal's structure and ground state.", "In r²SCAN, a gap as narrow as this crystal's is often half the real one, or less."]}, "run_times": {"this_property": ["Our DFT code, r²SCAN single point (2 atoms, 6×6×6 k-mesh): 4 s on 4 vCPUs (Intel Xeon).", "Our DFT code, HSE06 single point with band energies (2 atoms, 7×7×7 k-mesh, bands at 3 k-points): 10 s on 16 vCPUs (AMD EPYC).", "Our DFT code, r²SCAN single point with band energies (2 atoms, 7×7×7 k-mesh, bands at 4 k-points): 5 s on 4 vCPUs (Intel Xeon).", "Our DFT code, r²SCAN DFPT Γ-point phonons, permittivity and Born charges with their ground state (2 atoms, 9×9×9 k-mesh, 9×9×9 k-mesh for the density and further k-points of its own for the field's response): 20 s on 4 vCPUs (Intel Xeon).", "pydefect, finite-size charge corrections, 6 runs: 2 s each on 4 vCPUs (AMD EPYC), summing to 12 s.", "Its runs, timed or not, include those on the perfect crystal, and any on an element, but not those behind its hull of competing phases."]}}